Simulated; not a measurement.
{"formula": "Co5Ga3", "space_group": "Cmmm", "property": "phonon spectrum", "method": {"name": "harmonic phonons by finite displacements in r²SCAN", "program": "The DFT code for the forces and phonopy 4.13 for the interpolation, with our own scripts for the force constants and sums", "known_error": "In our tests on crystals that r²SCAN makes magnetic metals, the highest optical frequency at Γ, without any longitudinal shift, was typically 4% from the measured one and at worst 19% (12 crystals), but it gave a stable ferromagnet (hcp Co) a large imaginary mode in two programs."}, "notes": ["The force constants are from frozen waves at 8 distinct wavevectors, on a superlattice that is at least 11 Å across.", "The electrons are smeared by 0.15 eV, which weakens any anomaly that comes from the Fermi surface.", "The sums over the modes are given whether or not the crystal survives to each temperature, and leave out anharmonicity, thermal expansion, the electrons' part and the spins' part.", "The k-points can move a metal's low modes far: in our tests a denser mesh raised one by half in one metal, and made a large imaginary one real in another.", "An instability that the Fermi surface causes between the calculated wavevectors could be missed, as could a weak one to a uniform strain.", "The Debye temperature is that of a Debye spectrum with the same mean frequency, and can lie far from the usual one, which rests on the sound waves.", "The dispersion's lines are in the reciprocal axes of the conventional cell, and run from Γ up to the wave that doubles the primitive cell. A point with * is interpolated, which is least sure for the lowest branches, and can make a real mode imaginary.", "Wavevectors q are in the reciprocal axes of the conventional cell. After ≡ comes the shortest equivalent one.", "The remaining notes are on the crystal's structure and ground state.", "r²SCAN puts the magnetic metals Cr, Fe and Co too low in energy beside many of their compounds, so one that has been made can seem unstable, most of all where that element is among its competing phases.", "r²SCAN can give a metal moments that are too large, or that the real one lacks, and can choose the wrong order."], "structure": {"cell": {"a": 5.695, "b": 8.074, "c": 4.028}, "sites": [["Co", "2a", 0, 0, 0], ["Co", "4e", 0.25, 0.25, 0], ["Co", "4h", 0.2449, 0, 0.5], ["Ga", "2b", 0.5, 0, 0], ["Ga", "4j", 0, 0.2472, 0.5]], "relaxed_in": "r²SCAN", "starting_structure": "a calculated one from the Alexandria database"}, "values": {"has_imaginary_modes": false, "highest_frequency_cm-1": 292, "optical_frequencies_at_gamma_cm-1": [118, 119, 137, 139, 153, 169, 170, 195, 197, 197, 199, 200, 242, 245, 248, 255, 257, 269, 272, 286, 287], "frequencies_at_zone_boundary_cm-1": {"q = (0, 0, 1/2)": [81, 90, 114, 117, 118, 123, 133, 135, 168, 172, 179, 209, 209, 214, 216, 216, 222, 233, 255, 273, 278, 286, 286, 292], "q = (1, 0, 0) ≡ (0, 1, 0)": [82, 88, 129, 134, 170, 181, 189, 189, 191, 202, 204, 207, 213, 216, 217, 222, 222, 227, 233, 233, 247, 249, 258, 272], "q = (1/2, 1/2, 0)": [88, 96, 112, 113, 147, 151, 157, 159, 176, 177, 184, 193, 208, 218, 228, 233, 234, 238, 252, 257, 262, 264, 264, 268], "q = (1/2, 1/2, 1/2)": [119, 120, 120, 125, 146, 148, 156, 167, 172, 179, 181, 182, 211, 212, 220, 224, 240, 246, 248, 252, 255, 270, 272, 273], "q = (1, 0, 1/2) ≡ (0, 1, 1/2)": [136, 143, 147, 164, 168, 174, 175, 181, 182, 184, 186, 193, 193, 202, 204, 205, 232, 234, 248, 251, 255, 267, 267, 273]}, "dispersion_cm-1": {"(ζ, 0, 0)": {"ζ = 0": [0, 0, 0, 118, 119, 137, 139, 153, 169, 170, 195, 197, 197, 199, 200, 242, 245, 248, 255, 257, 269, 272, 286, 287], "ζ = 1/4*": [54, 54, 74, 129, 129, 130, 142, 156, 164, 168, 177, 182, 200, 225, 226, 239, 245, 247, 253, 254, 264, 265, 280, 282], "ζ = 1/2*": [103, 104, 128, 130, 132, 133, 140, 156, 156, 179, 191, 198, 205, 232, 233, 233, 241, 244, 247, 249, 250, 267, 267, 268], "ζ = 3/4*": [99, 101, 129, 132, 144, 148, 183, 186, 188, 197, 205, 205, 207, 214, 221, 223, 226, 237, 237, 243, 247, 256, 266, 267], "ζ = 1": [82, 88, 129, 134, 170, 181, 189, 189, 191, 202, 204, 207, 213, 216, 217, 222, 222, 227, 233, 233, 247, 249, 258, 272]}, "(0, ζ, 0)": {"ζ = 0": [0, 0, 0, 118, 119, 137, 139, 153, 169, 170, 195, 197, 197, 199, 200, 242, 245, 248, 255, 257, 269, 272, 286, 287], "ζ = 1/4*": [24, 38, 60, 116, 130, 144, 144, 159, 170, 173, 191, 191, 194, 205, 206, 242, 244, 249, 253, 255, 266, 269, 283, 284], "ζ = 1/2*": [47, 73, 109, 116, 152, 156, 161, 172, 175, 180, 185, 189, 193, 210, 214, 239, 241, 247, 250, 252, 259, 260, 269, 279], "ζ = 3/4*": [68, 99, 104, 151, 162, 170, 179, 182, 188, 189, 191, 195, 201, 212, 220, 229, 234, 239, 241, 247, 251, 252, 256, 274], "ζ = 1": [82, 88, 129, 134, 170, 181, 189, 189, 191, 202, 204, 207, 213, 216, 217, 222, 222, 227, 233, 233, 247, 249, 258, 272]}, "(0, 0, ζ)": {"ζ = 0": [0, 0, 0, 118, 119, 137, 139, 153, 169, 170, 195, 197, 197, 199, 200, 242, 245, 248, 255, 257, 269, 272, 286, 287], "ζ = 1/8*": [27, 40, 62, 117, 130, 135, 136, 149, 158, 168, 186, 190, 194, 201, 207, 243, 245, 249, 259, 262, 272, 275, 281, 286], "ζ = 1/4*": [50, 77, 110, 119, 128, 129, 136, 141, 156, 161, 180, 180, 185, 208, 209, 237, 248, 250, 268, 268, 271, 279, 282, 283], "ζ = 3/8*": [69, 100, 107, 121, 122, 123, 128, 149, 166, 173, 174, 179, 195, 212, 212, 229, 239, 248, 254, 274, 276, 283, 284, 289], "ζ = 1/2": [81, 90, 114, 117, 118, 123, 133, 135, 168, 172, 179, 209, 209, 214, 216, 216, 222, 233, 255, 273, 278, 286, 286, 292]}}, "density_of_states": {"bin_width_cm-1": 20, "percent_of_modes": [0, 0, 1, 1, 2, 5, 9, 11, 11, 10, 11, 10, 12, 15, 1]}, "mean_frequency_cm-1": 196, "mean_frequency_by_element_cm-1": {"Co": 199, "Ga": 190}, "debye_temperature_of_the_mean_frequency_K": 376, "widest_gap_cm-1": 0, "zero_point_energy_meV_per_atom": 36.4, "vibrational_free_energy_meV_per_atom": {"50 K": 36, "100 K": 34, "200 K": 20, "298 K": -5, "600 K": -123, "1000 K": -339}, "vibrational_entropy_J_per_K_mol_atoms": {"50 K": 1.4, "100 K": 7.4, "200 K": 19.7, "298 K": 28.5, "600 K": 45.3, "1000 K": 57.8}, "isochoric_heat_capacity_J_per_K_mol_atoms": {"50 K": 4.2, "100 K": 13.5, "200 K": 21.0, "298 K": 23.1, "600 K": 24.5, "1000 K": 24.8}, "isochoric_specific_heat_at_298_K_J_per_g_K": 0.366, "mean_on_site_force_constant_N_per_m": {"Co": 148, "Ga": 162}, "rms_displacement_along_one_axis_at_298_K_Å": {"Co": 0.069, "Ga": 0.067}, "rms_displacement_along_one_axis_at_0_K_Å": {"Co": 0.04, "Ga": 0.038}, "rms_displacement_by_axis_at_298_K_Å": {"Co": {"a": 0.069, "b": 0.069, "c": 0.068}, "Ga": {"a": 0.067, "b": 0.067, "c": 0.068}}}, "ground_state": {"method": "r²SCAN", "program": "dft", "energy_above_hull_meV_per_atom": 4, "magnetic_order": "ferromagnetic"}, "notes_on_the_results": {"notes": ["The zone's boundary is listed only where a wave doubles the cell. The softest mode there has 72% of its kinetic energy on Co and 28% on Ga, and moves the atoms mostly along b.", "The spectrum has no gap wider than 6 cm⁻¹.", "The forces are those of its calculated ferromagnetic order at 0 K."]}, "run_times": {"this_property": ["r²SCAN single point, 54 runs (spin-polarised): from 37 s (8 atoms, 1,008 k-points) to 11 min (32 atoms, 252 k-points) on 16 vCPUs, summing to 3.6 h.", "phonopy, phonon spectrum and thermal properties from given force constants (8 atoms): 2 s on 4 vCPUs (AMD EPYC).", "phonopy, phonon density of states from given force constants (8 atoms): 1 s on 4 vCPUs (AMD EPYC).", "phonopy, phonon dispersion from given force constants (8 atoms): 2 s on 4 vCPUs (AMD EPYC).", "Together these used 57 vCPU-hours."]}}